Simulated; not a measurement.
{"formula": "Ba3Er2P4S16", "space_group": "Pbcn", "property": "a calculation that gave no result", "of": "the band gap in LAK, TASK, mTASK or HLE17, semilocal stand-ins for a hybrid", "method": {"name": "a meta-GGA made for gaps, starting from the crystal as relaxed in r²SCAN", "program": "VASP 6.6.1", "settings": {"functional": "HLE17"}, "in_general": "Each meta-GGA is self-consistent on the ground state's structure and magnetic order, without spin–orbit coupling. Against measured gaps, our mean signed errors for s–p semiconductors and for insulators over 4.5 eV were: TASK +0.1 and −0.5 eV, mTASK +0.4 and +0.5, LAK −0.2 and −2.4, HLE17 −0.3 and −1.7, and r²SCAN −0.6 and −2.5. All were low for oxides with empty d shells, and TASK averaged −0.7 in oxides and fluorides. VASP gives the levels, and our own scripts find the band edges. Any check in GPAW calls Libxc through a wrapper of our own for LAK and HLE17, and makes some of its PAW files afresh.", "caveats": ["Our PAW files hold the 4f electrons of Er in the core, as those of a trivalent ion, so its 4f moments and levels are left out unless a method treats that shell by name."]}, "notes": ["Its times may leave out other runs that it had begun."], "structure": {"cell": {"a": 19.251, "b": 10.324, "c": 12.657}, "sites": [["Ba", "4c", 0, 0.117, 0.25], ["Ba", "8d", 0.2269, 0.2103, 0.6086], ["Er", "8d", 0.0731, 0.3721, 0.8874], ["P", "8d", 0.102, 0.495, 0.14], ["P", "8d", 0.131, 0.0643, 0.9514], ["S", "8d", 0.0159, 0.3881, 0.0984], ["S", "8d", 0.0321, 0.1217, 0.9152], ["S", "8d", 0.068, 0.3209, 0.6706], ["S", "8d", 0.1472, 0.0709, 0.1125], ["S", "8d", 0.1499, 0.1138, 0.3938], ["S", "8d", 0.1512, 0.4339, 0.2701], ["S", "8d", 0.1666, 0.4955, 0.5138], ["S", "8d", 0.191, 0.2106, 0.8854]], "relaxed_in": "r²SCAN", "starting_structure": "a measured one from the Crystallography Open Database"}, "notes_on_the_results": {"notes": ["It was stopped before it finished."]}, "run_times": {"this_calculation": ["VASP, HLE17 ground state and band-edge search, unfinished (100 atoms, 4 k-points): 8.0 h on 60 vCPUs (AMD EPYC)."]}}